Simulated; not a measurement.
{"formula": "Bi2MgO4", "space_group": "C2/m", "property": "surface energy and band edges", "of": {"face": "(0 0 1)", "termination": "O, with Bi at 0.19 Å beneath it as cut"}, "method": {"name": "r²SCAN on a slab, with HSE06 for the band edges that are marked so", "program": "dft", "known_error": "In our tests on ten faces, ionisation energies were on average 0.4 eV off in HSE06 and 0.8 in r²SCAN, and up to 1.1 and 1.7 too low (MgO), and seven faces' affinities 0.3 and 0.4 eV off on average, and up to 0.9 and 1.2; the surface energy is untested."}, "notes": ["The cut breaks 11.5 Bi–O (2.68 Å) bonds per nm², for the two new faces together.", "The slab is bare and stoichiometric. A learned potential (PET-OMat) chose its cut and starting positions, from which r²SCAN relaxed it, with its middle held. A reconstruction may have been missed."], "caution": "The crystal's structure or ground state is in some doubt; see the notes after the results.", "values": {"surface_energy_J_per_m2": 0.25, "ionisation_energy_eV": 5.54, "electron_affinity_eV": 2.97, "ionisation_energy_hse06_eV": 5.95, "electron_affinity_hse06_eV": 2.72, "gap_at_face_eV": 2.57, "tensile_surface_stress_averaged_over_directions_N_per_m": 0.4, "outer_atoms_move_out_from_slab_middle_A": {"O": -0.01}}, "structure": {"cell": {"a": 10.306, "b": 3.365, "c": 6.701, "beta": 115.17}, "sites": [["Bi", "4i", 0.2051, 0, 0.2265], ["Mg", "2c", 0, 0, 0.5], ["O", "4i", 0.1679, 0, 0.8056], ["O", "4i", 0.3779, 0, 0.5502]], "relaxed_in": "r²SCAN", "starting_structure": "a calculated one from the Materials Project", "slab": {"atoms": 28, "thickness_A": 24.3, "surface_cell": {"a": 3.37, "b": 5.42, "gamma": 108.1}}}, "ground_state": {"method": "r²SCAN", "program": "dft", "energy_above_hull_meV_per_atom": 49, "magnetic_order": "none"}, "notes_on_the_results": {"notes": ["The values leave out spin–orbit coupling, which takes the crystal's gap from 2.57 to 2.49 eV, and can move both band edges.", "The remaining notes are on the crystal's structure and ground state.", "The crystal's relaxation began in space group C2/m with 14 atoms in the primitive cell, and ended within 0.03 Å of a smaller cell in that group.", "Another structure of this formula, one built by analogy with a form of MgSb₂O₄, in space group P4_2/mbc, lies 39 meV per atom below the crystal.", "Without spin–orbit coupling, a wide gap in r²SCAN of an oxide of Bi is typically within about 10% of the measured edge of absorption."]}, "run_times": {"this_property": ["The learned potential PET-OMat, first guess at the structure, which DFT may not use (7 atoms): 7 s on 4 vCPUs (Intel Xeon).", "The learned potential PET-OMat, screening and relaxations of candidate slabs, 3 runs (at most 128 atoms): from 33 s (1 face) to 3.0 min (15 faces) on 16 vCPUs (AMD EPYC), summing to 4.6 min.", "r²SCAN relaxation in a fixed cell, 6 runs (cell with vacuum): from 10 s (28 atoms, 15 k-points, 2 steps) to 37 s (56 atoms, 9 k-points, 8 steps) on 16 vCPUs (AMD EPYC), summing to 1.8 min.", "r²SCAN single point, 8 runs: from 7 s (7 atoms, 90 k-points) to 23 s (35 atoms, 4 k-points, cell with vacuum) on 4 vCPUs (AMD EPYC), summing to 2.0 min.", "r²SCAN single point, 4 runs (cell with vacuum): from 12 s (35 atoms, 9 k-points) to 14 s (28 atoms, 36 k-points) on 16 vCPUs (AMD EPYC), summing to 51 s.", "r²SCAN single point with band energies, 3 runs (cell with vacuum): from 19 s (28 atoms, 36 k-points, bands at 47 k-points) to 41 s (56 atoms, 9 k-points, bands at 20 k-points) on 16 vCPUs (AMD EPYC), summing to 89 s.", "r²SCAN single point with band energies, 2 runs (7 atoms, bands at 1 k-point): 6 s (72 k-points) and 7 s (108 k-points) on 4 vCPUs (AMD EPYC).", "HSE06 single point with band energies (7 atoms, 108 k-points, bands at 3 k-points): 15 s on 16 vCPUs (Intel Xeon).", "HSE06 single point, 3 runs (cell with vacuum): from 25 s (21 atoms, 16 k-points) to 28 s (21 atoms, 8 k-points) on 16 vCPUs (AMD EPYC), summing to 79 s.", "Together these used 2.9 vCPU-hours.", "These runs were for 3 cuts of its faces together."]}}